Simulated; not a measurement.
{"formula": "Mg7Ag2", "space_group": "P-3m1", "property": "electric field gradients and quadrupole couplings", "method": {"name": "r²SCAN", "program": "dft", "known_error": "In our tests on 74 crystals, 83 quadrupole couplings of various elements lay typically 10% from the measured ones, and within 25% four times in five, though small ones can be far off."}, "notes": ["The gradients are for atoms at rest. Vzz is the tensor's principal value of largest size. A coupling is the size of eQVzz/h, for the isotope's tabulated quadrupole moment Q (Stone, IAEA, INDC(NDS)-0833, 2021). A site's number counts its element's sites in the structure's order."], "caution": "Some of these results are doubtful; see the notes after them.", "structure": {"cell": {"a": 4.84, "c": 8.961}, "sites": [["Mg", "1a", 0, 0, 0], ["Mg", "2c", 0, 0, 0.3308], ["Mg", "2d", "1/3", "2/3", 0.1874], ["Mg", "2d", "1/3", "2/3", 0.5541], ["Ag", "2d", "1/3", "2/3", 0.866]], "relaxed_in": "r²SCAN", "starting_structure": "a calculated one from the Alexandria database"}, "values": {"sites": {"Mg1": {"Vzz_1e21_V_per_m2": 0.13, "asymmetry": 0.0, "Vzz_axis": "along c (towards a neighbouring Mg)", "isotope": "25Mg", "quadrupole_coupling_size_MHz": 0.608, "highest_NQR_line_MHz": 0.183}, "Mg2": {"Vzz_1e21_V_per_m2": -0.38, "asymmetry": 0.0, "Vzz_axis": "along c (towards a neighbouring Mg)", "isotope": "25Mg", "quadrupole_coupling_size_MHz": 1.84, "highest_NQR_line_MHz": 0.551}, "Mg3": {"Vzz_1e21_V_per_m2": 0.57, "asymmetry": 0.0, "Vzz_axis": "along c (towards a neighbouring Ag)", "isotope": "25Mg", "quadrupole_coupling_size_MHz": 2.76, "highest_NQR_line_MHz": 0.828}, "Mg4": {"Vzz_1e21_V_per_m2": -0.23, "asymmetry": 0.0, "Vzz_axis": "along c (towards a neighbouring Ag)", "isotope": "25Mg", "quadrupole_coupling_size_MHz": 1.1, "highest_NQR_line_MHz": 0.33}, "Ag": {"Vzz_1e21_V_per_m2": 1.53, "asymmetry": 0.0}}}, "ground_state": {"method": "r²SCAN", "program": "dft", "energy_above_hull_meV_per_atom": 41, "magnetic_order": "none"}, "notes_on_the_results": {"notes": ["At Ag, a coarser mesh of k-points may change the gradient by up to a quarter, or by 0.04 × 10²¹ V/m² where it is small."]}, "run_times": {"this_property": ["r²SCAN single point with electric field gradients, 2 runs (9 atoms): 7 s (1,183 k-points) and 10 s (2,601 k-points) on 16 vCPUs (AMD EPYC)."]}}